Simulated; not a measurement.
{"formula": "GdNHBr", "space_group": "P6_3mc", "property": "electric field gradients and quadrupole couplings", "method": {"name": "r²SCAN+rVV10", "program": "dft", "known_error": "In our tests on 74 crystals, none a known magnet or with a U, 83 quadrupole couplings lay typically 10% from the measured ones, but small ones can be far off, and in four salts with nearly degenerate d orbitals Fe's Mössbauer splittings were mostly 1.6 to 3 times too large."}, "notes": ["The gradients are for atoms at rest. Vzz is the tensor's principal value of largest size. A coupling is the size of eQVzz/h, for the isotope's tabulated quadrupole moment Q (Stone, IAEA, INDC(NDS)-0833, 2021).", "Spin–orbit coupling is left out, which can move the gradients at and beside Gd. In our tests it moved some heavy elements' by next to nothing, and Bi's in Bi₂Se₃ by over half.", "The gradient at Gd is less sure than the known error says: in our tests on three metals, Gd's was 0.4 to 1.6 times the measured one.", "The gradients are those of the magnetic state, whose order, uneven filling of the orbitals or slight distortion can give a site a gradient or an asymmetry that the structure's symmetry forbids. Where it makes a site's atoms differ, the largest is given. An NQR line leaves out the hyperfine field of that order, which would split it.", "Our tests had no ²H, and no ¹⁴N in a molecule. Where water or a CH₃, NH₃ or NH₄ group turns, a measured coupling is an average, and can be far smaller.", "The remaining notes are on the crystal's structure and ground state.", "The gap in r²SCAN+rVV10 is typically 20 to 30% too narrow, by our tests.", "r²SCAN+rVV10 can choose the wrong magnetic order, or give one to a crystal that really has none."], "caution": "The crystal's structure or ground state is in some doubt; see the notes after the results.", "values": {"sites": {"Gd": {"Vzz_1e21_V_per_m2": 33.3, "asymmetry": 0.0, "isotope": "155Gd", "quadrupole_coupling_size_MHz": 1021, "highest_NQR_line_MHz": 511}, "N": {"Vzz_1e21_V_per_m2": 4.23, "asymmetry": 0.01, "isotope": "14N", "quadrupole_coupling_size_MHz": 2.09, "highest_NQR_line_MHz": 1.57}, "H": {"Vzz_1e21_V_per_m2": 3.62, "asymmetry": 0.0, "isotope": "2H", "quadrupole_coupling_size_MHz": 0.25, "highest_NQR_line_MHz": 0.188}, "Br": {"Vzz_1e21_V_per_m2": 6.96, "asymmetry": 0.0, "Vzz_axis": "along c", "isotope": "79Br", "quadrupole_coupling_size_MHz": 52.0, "highest_NQR_line_MHz": 26.0}}}, "structure": {"cell": {"a": 3.877, "c": 10.739}, "sites": [["Gd", "2b", "1/3", "2/3", 0], ["N", "2a", 0, 0, 0.0547], ["H", "2a", 0, 0, 0.1503], ["Br", "2b", "1/3", "2/3", 0.3064]], "relaxed_in": "r²SCAN+rVV10", "starting_structure": "a calculated one, made by putting other elements into a structure from the Materials Project or the Crystallography Open Database and relaxing it with the learned potential PET-OMat"}, "ground_state": {"method": "r²SCAN+rVV10", "program": "dft", "energy_above_hull_meV_per_atom": 0, "magnetic_order": "antiferromagnetic"}, "notes_on_the_results": {"notes": ["By Löwdin's projections, Br's p orbital along the axis of Vzz holds 1.76 electrons, and the two across it 1.83 each on average. These counts move charge from anions to cations, so they compare only between sites with like neighbours, and to about 0.03 electron. In our tests an imbalance of under 0.2 electron followed the gradient poorly.", "The remaining notes are on the crystal's structure and ground state.", "The crystal's strongest bonds, judged by their lengths, formed layers before its relaxation, and now form a three-dimensional network."]}, "run_times": {"this_property": ["r²SCAN+rVV10 single point with electric field gradients (32 atoms, 144 k-points, spin-polarised): 80 s on 16 vCPUs (Intel Xeon).", "r²SCAN+rVV10 single point (32 atoms, 144 k-points, spin-polarised): 1.9 min on 16 vCPUs (Intel Xeon).", "Together these used 52 vCPU-minutes."]}}